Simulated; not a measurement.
{"material": "amorphous Sn₇₇Zn₂₃ oxide", "family": "amorphous oxide semiconductors", "design": {"base": "Sn", "second": "Zn", "second_percent": 23, "third": null, "third_percent": 0, "fourth": null, "fourth_percent": 0}, "nominal_atomic_percent": {"O": 63.9, "Sn": 27.8, "Zn": 8.3}, "method": "One cell of this glass, which learned potentials quenched from the melt and DFT then relaxed. One cell's values scatter about the glass's. Springs kept the hot anions from pairing. So fast a quench leaves more disorder than a real glass has, and the composition may really crystallise or unmix. VASP then calculated the cells in r²SCAN+rVV10 at one k-point, without spin. A cell counts as relaxed if no force is over 0.15 eV/Å. A learned potential proposes how the ions follow a strain or a field, and directions in which it slides are pinned. That can leave one cell's modulus a fifth too high. The moduli are Voigt's averages, an upper bound. Neighbours are counted within 1.32 times the cation's usual distance to its three nearest anions, and their means are over the cations. The mean bond length averages each kind of bond's median. The formation energy is from the elements' crystals and molecules, whose runs had their own cutoff and k-meshes, with no correction. The electrons' responses are plain r²SCAN's. ε∞ is from our DFT code, by perturbation theory on a 3×3×3 mesh, with the cells as VASP had relaxed them. The ions' part of κ is VASP's, with Born charges from a finite field at one k-point. The spectrum is VASP's, of independent electrons on a 3×3×3 mesh, with the empty bands raised by HSE06's shift. Tauc's line is fitted where α is 30,000 to 200,000 per cm, and no gap is given where it ends well below the cells' lowest transitions. The index is at 633 nm, from our DFT code's ε∞, with that spectrum's dispersion.", "check_against_measurements": {"summary": "Against measurements on dense films and bulk glasses of oxides and oxynitrides, this method's mean error, and its root-mean-square error in a change, were: density 1% low and 5% (45 cases); Young's modulus 18% low and 21% (29 cases); index 1% high and 3% (34 cases); dielectric constant κ 3% low and 37% (76 cases); Tauc gap 13% low and 23% (31 cases, and 1 with no value). Over amorphous materials of all sorts, they were 1% high and 2% for 50 bond lengths, and 1% high and 13% for 53 coordination numbers. No formation energy or thermal conductivity was compared. Those cases had ε∞ from VASP's finite field at one k-point, so the index and κ with our DFT code's ε∞ haven't been compared with measurements.", "properties": {"density": {"bar": "met", "least_change_taken_as_resolved": "12%"}, "Young's modulus": {"bar": "missed, with an error in a change of 21% (23% among films), against a bar of 11% and 64% for predicting no change", "least_change_taken_as_resolved": "26%"}, "refractive index": {"bar": "missed, with an error in a change of 4.1% among films, against a bar of 3.5% and 19% for predicting no change", "least_change_taken_as_resolved": "7%"}, "dielectric constant κ": {"bar": "missed, with an error in a change of 37% (45% among films), against a bar of 15% and 90% for predicting no change", "least_change_taken_as_resolved": "57%"}, "mean bond length": {"bar": "missed, with an error in a change of 2.7% among films, against a bar of 2% and 22% for predicting no change", "least_change_taken_as_resolved": "4%"}, "mean coordination number": {"bar": "missed, with an error in a change of 13% (15% among films), against a bar of 10% and 69% for predicting no change", "least_change_taken_as_resolved": "17%"}}}, "atoms_in_the_cell": {"O": 64, "Sn": 28, "Zn": 8}, "density_g_per_cm3": 6.396, "youngs_modulus_gpa": 121.728, "mean_coordination": 5.528, "mean_bond_length_angstrom": 2.054, "formation_energy_ev_per_atom": -1.712, "static_dielectric_constant": 14.331, "refractive_index": 2.136, "bulk_modulus_gpa": 116.527, "shear_modulus_gpa": 45.904, "electronic_dielectric_constant": 4.295, "hse06_gap_between_levels_at_gamma_ev": 2.097, "failures": [], "structure_from_the_learned_potential": {"cubic_cell_side_angstrom": 10.836, "positions_angstrom": {"O": [[2.529, 10.228, 6.78], [0.944, 3.834, 6.709], [7.685, 2.703, 5.181], [8.907, 4.522, 9.594], [1.499, 8.523, 8.566], [5.109, 0.113, 3.75], [8.674, 7.621, 10.368], [7.825, 0.204, 6.992], [6.742, 3.464, 0.356], [3.554, 9.068, 4.691], [0.028, 3.36, 4.108], [3.856, 4.924, 1.365], [0.104, 0.323, 7.965], [0.163, 1.191, 2.647], [4.1, 7.623, 7.362], [8.021, 0.328, 3.804], [4.731, 2.011, 5.347], [5.239, 10.056, 6.626], [9.146, 8.06, 2.46], [3.938, 10.555, 9.446], [10.495, 6.347, 4.823], [3.7, 2.416, 10.336], [2.247, 1.707, 7.938], [9.627, 2.575, 7.314], [6.679, 9.12, 2.139], [2.342, 6.323, 5.74], [5.292, 5.663, 9.774], [0.122, 6.365, 0.019], [9.306, 8.619, 5.007], [3.007, 7.353, 0.331], [1.687, 0.239, 10.743], [6.904, 6.029, 1.078], [5.214, 4.905, 5.368], [10.339, 0.813, 5.28], [5.638, 1.145, 0.794], [8.063, 2.484, 2.422], [9.462, 8.63, 7.868], [0.606, 9.51, 2.23], [8.051, 1.439, 9.29], [3.619, 9.761, 1.801], [10.272, 9.786, 10.079], [0.463, 3.461, 9.359], [6.748, 4.003, 7.37], [9.077, 5.082, 6.394], [3.266, 1.894, 2.011], [9.793, 1.92, 0.369], [2.441, 5.245, 9.735], [1.157, 3.868, 1.297], [7.723, 5.549, 3.842], [2.091, 1.258, 4.763], [6.305, 8.427, 4.588], [7.285, 6.896, 6.621], [9.295, 4.803, 1.641], [1.01, 8.867, 4.95], [5.545, 8.391, 10.707], [5.613, 3.557, 2.885], [1.41, 6.821, 2.536], [5.672, 1.837, 7.952], [3.56, 4.292, 7.708], [2.561, 4.2, 3.901], [8.471, 10.618, 0.919], [10.633, 6.386, 7.894], [4.581, 7.028, 2.699], [7.2, 9.827, 9.257]], "Sn": [[5.668, 10.731, 8.376], [10.821, 7.858, 3.552], [1.663, 2.613, 3.018], [4.921, 8.971, 3.192], [9.297, 7.195, 6.434], [7.383, 4.449, 2.265], [4.884, 3.384, 6.693], [7.913, 9.197, 3.734], [1.095, 4.988, 5.038], [4.758, 3.121, 1.091], [3.874, 0.178, 5.357], [1.915, 10.506, 8.713], [10.587, 7.786, 9.397], [4.955, 6.688, 0.676], [1.942, 5.727, 0.812], [10.255, 3.852, 0.208], [7.37, 8.952, 0.253], [10.631, 0.07, 0.914], [0.638, 1.769, 6.602], [2.469, 3.375, 9.095], [7.208, 5.077, 5.648], [2.493, 8.21, 6.263], [7.672, 2.16, 7.284], [3.681, 0.442, 0.532], [9.272, 1.917, 3.988], [9.062, 10.524, 8.479], [10.135, 4.42, 7.952], [7.694, 1.615, 0.466]], "Zn": [[7.085, 5.1, 9.909], [3.852, 6.159, 8.559], [6.272, 1.66, 3.937], [0.841, 10.626, 4.174], [9.124, 6.641, 1.131], [5.73, 8.089, 6.406], [2.203, 8.505, 1.643], [4.291, 5.233, 3.621]]}}, "structure_relaxed_by_dft": {"cubic_cell_side_angstrom": 10.814, "positions_angstrom": {"O": [[2.517, 10.226, 6.761], [0.954, 3.829, 6.687], [7.668, 2.719, 5.178], [8.894, 4.516, 9.569], [1.5, 8.504, 8.536], [5.096, 0.118, 3.736], [8.651, 7.587, 10.321], [7.812, 0.202, 6.965], [6.725, 3.455, 0.349], [3.539, 9.044, 4.682], [0.021, 3.362, 4.097], [3.853, 4.908, 1.351], [0.108, 0.33, 7.958], [0.167, 1.19, 2.637], [4.084, 7.617, 7.349], [8.01, 0.333, 3.792], [4.729, 2.007, 5.361], [5.23, 10.037, 6.612], [9.111, 8.042, 2.442], [3.921, 10.525, 9.431], [10.47, 6.338, 4.813], [3.692, 2.41, 10.315], [2.259, 1.707, 7.92], [9.616, 2.57, 7.285], [6.649, 9.127, 2.122], [2.342, 6.31, 5.728], [5.276, 5.652, 9.733], [0.125, 6.361, 0.03], [9.275, 8.605, 4.99], [2.992, 7.337, 0.327], [1.676, 0.243, 10.726], [6.888, 6.024, 1.072], [5.207, 4.895, 5.365], [10.314, 0.809, 5.274], [5.628, 1.125, 0.782], [8.049, 2.484, 2.415], [9.451, 8.612, 7.838], [0.592, 9.481, 2.234], [8.061, 1.449, 9.272], [3.606, 9.735, 1.794], [10.26, 9.752, 10.062], [0.464, 3.44, 9.34], [6.746, 4.001, 7.381], [9.065, 5.07, 6.378], [3.263, 1.888, 2.007], [9.773, 1.907, 0.375], [2.422, 5.235, 9.72], [1.159, 3.845, 1.296], [7.706, 5.544, 3.834], [2.089, 1.268, 4.753], [6.289, 8.397, 4.571], [7.276, 6.882, 6.611], [9.28, 4.784, 1.642], [0.995, 8.844, 4.952], [5.524, 8.383, 10.67], [5.603, 3.542, 2.887], [1.393, 6.779, 2.548], [5.66, 1.836, 7.966], [3.544, 4.296, 7.689], [2.566, 4.191, 3.889], [8.463, 10.585, 0.922], [10.628, 6.37, 7.877], [4.568, 7.01, 2.685], [7.188, 9.822, 9.254]], "Sn": [[5.647, 10.702, 8.368], [10.786, 7.849, 3.542], [1.663, 2.604, 3.015], [4.901, 8.951, 3.184], [9.283, 7.181, 6.415], [7.366, 4.446, 2.257], [4.882, 3.383, 6.701], [7.886, 9.186, 3.717], [1.095, 4.981, 5.018], [4.753, 3.11, 1.088], [3.872, 0.179, 5.347], [1.913, 10.488, 8.696], [10.571, 7.766, 9.377], [4.942, 6.675, 0.658], [1.936, 5.708, 0.822], [10.234, 3.832, 0.207], [7.358, 8.915, 0.254], [10.607, 0.063, 0.915], [0.647, 1.764, 6.585], [2.466, 3.37, 9.073], [7.199, 5.06, 5.639], [2.474, 8.199, 6.259], [7.662, 2.154, 7.281], [3.666, 0.437, 0.535], [9.252, 1.924, 3.988], [9.049, 10.5, 8.456], [10.123, 4.409, 7.933], [7.674, 1.601, 0.467]], "Zn": [[7.066, 5.08, 9.854], [3.82, 6.162, 8.539], [6.248, 1.677, 3.921], [0.839, 10.602, 4.173], [9.109, 6.618, 1.118], [5.713, 8.056, 6.39], [2.191, 8.474, 1.653], [4.287, 5.234, 3.621]]}}, "run_times": ["melt and quench on the learned potential PET-MAD-S 1.6, 2 runs (100 atoms): 2,431 to 2,983 s each on 16 vCPUs (Intel Xeon).", "r²SCAN response to a field in our DFT code, 4 runs (100 to 102 atoms): 27 to 34 s each on one H100."]}